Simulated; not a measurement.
{"formula": "HfCoAs2", "space_group": "P4/nmm", "property": "plasma frequency and Fermi velocity", "method": {"name": "r²SCAN", "program": "The DFT code and BoltzTraP2 26.3.1", "known_error": "In our tests on 28 metals, its plasma frequencies missed the measured ones by 13% in the median and were mostly too high, most of all in the magnets Fe and FeSn, at 1.7 and 2.6 times the measured."}, "notes": ["BoltzTraP2 interpolated the bands from 400 irreducible k-points. The sums over the Fermi surface are at 300 K, without spin–orbit coupling. The plasma frequency is Drude's, unscreened. All electrons are taken to have one mean free path λ, which isn't calculated. Correlations that make electrons heavier are left out.", "These are the figures of the magnetic order that is given, and can change much with that order.", "The remaining notes are on the crystal's structure and ground state.", "r²SCAN puts the magnetic metals Cr, Fe and Co too low in energy beside many of their compounds, so one that has been made can seem unstable, most of all where that element is among its competing phases.", "r²SCAN can give a metal moments that are too large, or that the real one lacks, and can choose the wrong order."], "caution": "The crystal's structure or ground state is in some doubt; see the notes after the results.", "structure": {"origin_choice": 2, "cell": {"a": 3.841, "c": 8.647}, "sites": [["Hf", "2c", 0.25, 0.25, 0.2552], ["Co", "2a", 0.75, 0.25, 0], ["As", "2b", 0.75, 0.25, 0.5], ["As", "2c", 0.25, 0.25, 0.8452]], "relaxed_in": "r²SCAN", "starting_structure": "a calculated one from the Alexandria database"}, "values": {"plasma_frequency_eV": 4.82, "rms_fermi_velocity_1e5_m_per_s": 6.73, "resistivity_times_mean_free_path_1e-16_ohm_m2": 15.5, "lowest_plasma_frequency_eV": 3.48, "highest_plasma_frequency_eV": 5.37, "resistivity_times_mean_free_path_along_best_axis_1e-16_ohm_m2": 12.9, "resistivity_times_mean_free_path_along_worst_axis_1e-16_ohm_m2": 25.6, "spin_polarisation_of_current_percent": 9}, "ground_state": {"method": "r²SCAN", "program": "dft", "energy_above_hull_meV_per_atom": 89, "magnetic_order": "ferromagnetic", "kind_of_order_is_decided_in_this_method": false}, "notes_on_the_results": {"notes": ["The plasma frequency is 5.37 eV in the ab plane and 3.48 along c, with a root mean square of 4.82.", "The resistivity times λ is 12.9 × 10⁻¹⁶ Ω m² in the ab plane and 25.6 along c, with a harmonic mean of 15.5.", "The mean plasma frequency is 3.57 eV for the majority spin and 3.25 eV for the minority spin, which add in squares. In these sums the two spins have 0.14 and 0.18 states per eV and atom, with root-mean-square velocities of 7.51 and 6.04 × 10⁵ m/s. With one relaxation time, the current's spin polarisation is 9%, in favour of the majority spin.", "The remaining notes are on the crystal's structure and ground state.", "The magnetic order is undecided, since the lowest states are too close to rank with confidence."]}, "run_times": {"this_property": ["r²SCAN single point with band energies, 5 runs (8 atoms, 648 k-points, spin-polarised): from 12 s (bands at 72 k-points) to 50 s (bands at 320 k-points) on 16 vCPUs, summing to 2.0 min.", "BoltzTraP2, band interpolation and Boltzmann transport, 3 runs (8 atoms, 11 bands): from 9 s (72 irreducible k-points) to 14 s (400 irreducible k-points) on 4 vCPUs (AMD EPYC), summing to 37 s.", "Together these used 34 vCPU-minutes."]}}